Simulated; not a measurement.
{"formula": "AgAu3", "space_group": "Cmmm", "property": "optical response and colour of a metal", "method": {"name": "r²SCAN", "program": "dft", "known_error": "In our tests on 21 metals, its reflectance near 633 nm missed the measured one by 4 percentage points in the median, but by 19 to 28 in copper, TiN and AuAl₂, and in an earlier test by 38 in VN."}, "notes": ["The spectrum is that of independent particles, without local fields or spin–orbit coupling. The free electrons' damping isn't calculated, but taken as 0.1 eV. The transitions between bands are smeared by 0.1 eV, and their lifetimes, which would smooth peaks and dips, are left out.", "A reflectance is a flat surface's at normal incidence, and the colour is that of its mirror reflection in daylight. They and ε are means over polarisations. The film is free-standing and has that mean ε, and the sunlight is AM1.5G. The sphere is far smaller than the wavelength, and a value for a range is a mean over photon energy. The dip is the lowest clear local minimum from 390 to 750 nm, and its place is only rough.", "r²SCAN puts the filled d bands of Ag and Au too high, so any transitions from them begin too low, in a true metal by some tenths of an eV.", "The lowest plasmon is taken as the first energy at which ε₁ rises through zero with an ε₂ under 2, or under 5 if that zero is sharp."], "values": {"unscreened_plasma_energy_of_free_electrons_eV": 8.75, "least_unscreened_plasma_energy_over_polarisations_eV": 8.5, "polarisation_of_plasmon_and_onset": "none, as they are those of the mean ε", "lowest_plasmon_eV": null, "interband_onset_eV": null, "reflectance_percent": {"450 nm": 38, "550 nm": 69, "633 nm": 94, "650 nm": 94}, "permittivity_at_633_nm": {"ε1": -12, "ε2": 1.5}, "dip_in_reflectance": {"wavelength_nm": 440, "reflectance_percent": 37}, "interband_ε2": {"0.5 eV": 26, "0.75 eV": 9.5, "1 eV": 3.3, "1.25 eV": 1.6, "1.5 eV": 0.91, "2 eV": 0.58, "3 eV": 7.4, "5 eV": 4.4}, "plasmonic_quality_−ε1/ε2_at_633_nm": 8.0, "colour_CIELAB": {"L*": 87, "a*": 10, "b*": 32, "C*": 33}, "sunlight_absorbed_by_an_opaque_piece_percent": 19, "daylight_through_a_10_nm_film_percent": 64, "width_of_hyperbolic_range_eV": 0.0, "absorption_of_a_small_sphere_in_water_um2_per_um3": {"400 to 700 nm": 35, "700 to 1350 nm": 0.64}, "mean_interband_ε2_from_800_to_2500_nm": 6.6}, "structure": {"cell": {"a": 5.817, "b": 8.263, "c": 2.903}, "sites": [["Ag", "2a", 0, 0, 0], ["Au", "2b", 0.5, 0, 0], ["Au", "4f", 0.25, 0.25, 0.5]], "relaxed_in": "r²SCAN", "starting_structure": "a calculated one from the Alexandria database"}, "ground_state": {"method": "r²SCAN", "program": "dft", "energy_above_hull_meV_per_atom": 13, "magnetic_order": "none"}, "notes_on_the_results": {"notes": ["The free electrons' plasma energy is 8.75 eV (8.7 along a, 8.5 along b and 9.1 along c). The mean ε₁ first rises through zero at 5.50 eV, but with an ε₂ of 3.8 that is too damped to count as a plasmon. With such a loss a zero counts only if its width is under a fifth of its energy, and this one's width is 5.16 eV. The mean ε has no plasmon up to 24 eV.", "Up to 8 eV, the mean ε₂ of the transitions between bands has a local peak of 8.0 at 3.2 eV. It is already over 1 at 0.3 eV, the lowest energy that is looked at, so no onset is given. But it falls under 1 higher up. Counting only energies below 5 eV, it stays there longest from 1.46 eV, and that stretch ends at 2.09 eV.", "Between 0.5 and 5 eV, a small sphere of it in water absorbs with its most prominent peak at 2.33 eV, where its cross-section for each volume is 63 μm² per μm³ and ε is −4.1 + 3.5i for the polarisation that absorbs most. By 5 eV that cross-section has risen further, to 84. The sphere's plasmon needs ε₁ near −3.5 and a small ε₂.", "The remaining notes are on the crystal's structure and ground state.", "The crystal lies 13 meV per atom above another structure of this formula, one from the Materials Project in space group Pm-3m."]}, "run_times": {"this_property": ["r²SCAN single point with independent-particle optics (4 atoms, 864 k-points, 432-point k-mesh for the optics, 62 bands, k·p interpolation between the k-points): 1.8 min on 4 vCPUs (Intel Xeon)."]}}